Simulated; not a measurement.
{"title": "A matched pair for the selective deposition of HfO₂: HfCl₄, with EtOH as the inhibitor, on Cu(111) and on HfO₂", "precursor": "HfCl₄ [hafnium tetrachloride]", "inhibitor": "EtOH [ethanol]", "co-reactant": "H₂O [water]", "series": ["Selective deposition: each precursor, after EtOH [ethanol], on two surfaces. The first is bare Cu(111), and the second is amorphous HfO₂ with 6.7 OH per nm²", "Selective deposition: HfCl₄ [hafnium tetrachloride], after each inhibitor, on two surfaces. The first is bare Cu(111), and the second is amorphous HfO₂ with 6.7 OH per nm²", "Selective deposition: HfCl₄ [hafnium tetrachloride], after EtOH [ethanol], on two surfaces. The first is bare Cu(111), and the second is each member in turn"], "method": "Plane-wave PAW DFT, on periodic slabs. Learned potentials quenched any glass and proposed the poses and paths, and r²SCAN+rVV10 refined the lowest, so it gives the structures, bond lengths and charges. The other functionals' energies are single points on those structures, with hybrids only where the slab has a gap. A lower pose or path may exist, and only a few sorts of first reaction were searched. On a layer those were up to three sorts at what is left of the surface, and one attack on the inhibitor.", "known_errors": "Such calculations failed our test of whether they predict a measured selectivity. A kinetic rule, which we fixed beforehand, turned their energies into a call of growth on one surface, on the other, or with no selectivity. It was right for 22 of 50 published cases (44%), where always saying “no selectivity” is right for 25. Of the 25 selective cases it got 6 and had 3 backwards, and it called 9 of the other 25 selective. Where all the functionals agreed it was right for 19 of 38. On 24 further cases it got 11, as does that same guess. This tests the slabs, the energies and that rule together, and says nothing of any one energy's accuracy. The simpler comparisons of rates that are given here weren't tested themselves, and neither they nor the methods' agreement should be read as a forecast of whether or where a film grows. Each surface is one small, ideal patch, which is taken to stay as it is. A rate is that of the most reactive site that was found, however scarce, so a face with few such sites can seem as reactive as one with many. Steps, grain boundaries, dirt, later reactions, the precursor's decomposition in the gas and the growth of nuclei are left out, so a ratio of first steps' rates isn't a film's selectivity. This method's transition states missed our check against measurements: r²SCAN+rVV10 put 18 of 19, mostly of small molecules on silicon and metals, lower against the gas than experiments do, and was off by 0.38 eV on average (76% of their mean size, or 3.7 decades in a rate at 250 °C), and rev-vdW-DF2 by 0.30 eV (59%). A second check judged r²SCAN+rVV10's mean errors by pass marks that we fixed beforehand. Its measurements are mostly of small molecules, and its desorptions mostly of weakly bound ones, near 200 K. The 55 free-energy barriers to desorption from metals were 22% off, mostly too high, which passes, but is no better than guessing one value for all (rev-vdW-DF2 was 30% off, mostly too low, and misses). Without Au and Ag r²SCAN+rVV10's error is 32%, which would miss. The 31 on bare oxides and graphite were 18% off, which passes (rev-vdW-DF2 was 29% off, and misses). The 20 prefactors of desorption were 1.5 decades off, mostly too high, which only just passes, but is no better than guessing one value for all. The 16 free-energy barriers to a first reaction on metals were 26% off, mostly too low, which misses (rev-vdW-DF2 was 26% off, mostly too low, and misses). The 14 free-energy barriers to a layer's decomposition on metals were 51% off, mostly too high, which misses, and is no better than guessing one value for all (rev-vdW-DF2 was 50% off, and misses). The worst was four times too high, in a perfect layer that left its fragments no free site, and 3 more layers gave no value. The 10 chances that a precursor reacts at a collision were 4.2 decades off, too high in 8, which misses, and is no better than guessing one value for all (rev-vdW-DF2 was 4.0 decades off, too high in 8, and misses). About half of those references are our estimates from the dose that saturates a face, whereas the calculation is for its best site. The 12 chances that H₂ or CH₄ reacts at a collision with a metal were 1.6 decades off, too high in 12, which passes (rev-vdW-DF2 was 1.0 decades off, too high in 10, and passes). The 43 full layers' densities were 27% off, which misses. On metals the outcome was right for 42 of 43 molecules that react on heating, and 18 of 27 that leave whole, which misses. Another 5 of its slowest cases hadn't ended. No rate was checked for a precursor of Mo, Ru or Hf, on a native oxide, or for any precursor on a layer.", "definitions": "Energies are electronic ones, in eV, with no zero-point term. A binding energy, a top and a reaction energy count from the surface and the molecule apart, and are negative where they lie lower. A reaction's top is its highest saddle, or what stands in for one, and its products may lie higher still. Its barrier is that top above the whole molecule's bound state, as it's given. No barrier was searched between that state and the gas or a path's start, so the desorption barrier is taken as the binding's size. A reaction's values are those of the site where its path was followed, and its product may lie lower at another. A table of the fastest reaction's rates takes each method's own fastest at each temperature. But on a layer each reaction's way in from the gas was followed too, and gives the top where it's the harder step. A layer's loss counts from the intact layer, with any co-reactant apart. It's that of one of the better-held molecules, so a weaker one may go sooner, and the last ones later. A method that has no value for it is given r²SCAN+rVV10's in the fates. Those and the uptakes are a freshly dosed layer's, before any co-reactant. A star marks what is bound to the surface, and ·H a molecule or ligand that has taken up a hydrogen.", "rates": {"about": "Rates are by transition-state theory, from each named method's energies on r²SCAN+rVV10's structures, with a value for each temperature. The spread is the range of the methods' logarithms. rev-vdW-DF2 and optB88-vdW are close kin, so their agreement shows little. Gases are ideal, with their translation, rigid rotation, symmetry number and spin. Calculated vibrations are r²SCAN+rVV10's harmonic ones, of the whole molecule and of the surface's light atoms that it engages. A small imaginary one counts as real, and any under 50 cm⁻¹ is raised to that. Vibrations from the clean face are r²SCAN+rVV10's harmonic ones for the same sort of state without the inhibitor, so they leave out any entropy that crowding takes. Estimated vibrations come from a rule of ours, which turns a gas's rigid motions into soft vibrations and is fitted to calculated ones, so their prefactors are only typical ones. On 919 calculated states, most of them outside that fit, it misses the free energy's thermal part by 12% on average (about 13-fold in a rate at 280 °C), and by far more with bulky ligands, so it's shifted to match a like calculated state where there is one. Every site is taken to cover 0.2 nm², to match the calculated one, to ignore its neighbours and to trap each molecule that strikes it while it's empty. Desorption follows from that by detailed balance. “At once” marks a constant over kT/h, about 10¹³ s⁻¹, where this theory fails and no spread is given. A reaction's rate is how fast an unreacted site is converted for good, if that were its only reaction. A product can fall back until its by-product leaves, or until a further step uses it up, which is assumed to take a second. Only the time that a site spends unreacted is counted, so a rate can exceed that step's. A layer's group that leaves as a molecule counts as lost only once it's in the gas. An H atom that splits off an arriving molecule on a metal is assumed not to return. The rate includes the wait for a molecule, so it can't exceed the collisions, and methods that all reach that limit may still differ on the barrier. Tunnelling, other conformers and a weakly bound molecule's free gliding are left out, so the spread isn't the whole error. These are single steps on an ideal face, and not rates of growth.", "celsius": [150, 250, 350], "pressures_Pa": {"precursor": 10, "inhibitor": 100, "co-reactant": 100}}, "surfaces": {"Cu(111)": {"is": "bare Cu(111)", "work_function_eV": {"r²SCAN+rVV10": 4.93}}, "HfO₂": {"is": "amorphous HfO₂ with 6.7 OH per nm²", "note": "This is one patch of 1.2 nm² of one glass, whose sites differ from each other and from other patches'.", "slab's_band_edges_from_the_vacuum_eV": {"r²SCAN+rVV10": {"highest_filled": -5.69, "lowest_empty": -1.4}, "HSE06-D3(BJ)": {"highest_filled": -6.39, "lowest_empty": -1.07}}}}, "precursor_on_the_clean_surfaces": {"Cu(111)": {"cell": "0.88 nm², 64 atoms before the gas, 4×4 k-points and 510 eV", "whole_molecule": {"held_by": "4 bonds between its Hf and the face's Cu and 3 bonds between its Cl and the face's Cu", "shortest_distances_Å": {"its Hf to the face's Cu": 2.51, "its Cl to the face's Cu": 2.43}, "its_most_stretched_bond": "Hf–Cl, by 8%", "bader_charge_of_the_bound_molecule_e": -0.3, "binding_energy_eV": {"r²SCAN+rVV10": -1.24, "rev-vdW-DF2": -0.72, "optB88-vdW": -0.78, "spread": "0.52 eV (42%)"}, "vibrations": "calculated", "desorption": {"log10_prefactor_per_second_at_250_C": 16.5, "log10_rate_constant_per_second": {"r²SCAN+rVV10": [3.0, 5.6, 7.4], "rev-vdW-DF2": [9.2, 10.6, 11.6], "optB88-vdW": [8.5, 10.1, 11.1], "spread": [6.2, 5.0, 4.2]}}}, "fastest_reaction_by_r²SCAN+rVV10_at_250_C": {"equation": "HfCl₄ → HfCl₃* + Cl*", "doubts": ["Some of these results are doubtful; see the notes after them."], "sort": "scission of its Hf–Cl bond", "lengths_at_its_top_Å": {"Hf–Cl, parting": 2.95}, "bader_charge_of_the_gas's_atoms_at_its_end_e": -0.21, "reaction_energy_eV": {"r²SCAN+rVV10": -1.19, "rev-vdW-DF2": -0.71, "optB88-vdW": -0.77, "spread": "0.48 eV (40%)"}, "vibrations": "calculated", "log10_prefactor_per_second_at_250_C": 12.8, "notes_on_the_results": {"doubts": ["By r²SCAN+rVV10 at 250 °C its product mostly falls back, so its rate rests on the assumed further step, and would be higher if that is quicker, as when its parts move apart on the metal or one of them desorbs."]}}}, "HfO₂": {"cell": "1.19 nm², 105 atoms before the gas, 1×1 k-points and 540 eV", "whole_molecule": {"held_by": "2 bonds between its Hf and the face's O, 1 bond between its Cl and the face's Hf and 2 hydrogen bonds between its Cl and the face's H", "shortest_distances_Å": {"its Hf to the face's O": 2.13, "its Cl to the face's Hf": 2.75, "its Cl to the face's H": 2.24}, "its_most_stretched_bond": "Hf–Cl, by 9%", "bader_charge_of_the_bound_molecule_e": -0.12, "binding_energy_eV": {"r²SCAN+rVV10": -2.85, "rev-vdW-DF2": -2.36, "optB88-vdW": -2.59, "HSE06-D3(BJ)": -3.03, "ωB97M-V": -3.01, "spread": "0.67 eV (24%)"}, "vibrations": "calculated", "desorption": {"log10_prefactor_per_second_at_250_C": 17.6, "log10_rate_constant_per_second": {"r²SCAN+rVV10": [-15.0, -8.7, -4.5], "rev-vdW-DF2": [-9.2, -4.1, -0.6], "optB88-vdW": [-11.9, -6.3, -2.5], "HSE06-D3(BJ)": [-17.2, -10.5, -6.0], "ωB97M-V": [-16.9, -10.3, -5.9], "spread": [8.0, 6.4, 5.4]}}}, "fastest_reaction_by_r²SCAN+rVV10_at_250_C": {"equation": "O–H* + HfCl₄ → O–HfCl₃* + HCl", "sort": "exchange of its Cl with the face's O–H", "lengths_at_its_top_Å": {"O–H, parting": 1.39, "H–Cl, forming": 1.43, "Hf–O, forming": 1.88}, "reaction_energy_with_the_by_product_in_the_gas_eV": {"r²SCAN+rVV10": -1.53, "rev-vdW-DF2": -1.23, "optB88-vdW": -1.38, "HSE06-D3(BJ)": -1.68, "ωB97M-V": -1.65, "spread": "0.45 eV (29%)"}, "desorption_barrier_of_the_by_product_eV": {"r²SCAN+rVV10": 0.39, "rev-vdW-DF2": 0.37, "optB88-vdW": 0.41, "HSE06-D3(BJ)": 0.42, "ωB97M-V": 0.34, "spread": "0.08 eV (21%)"}, "vibrations": "calculated", "log10_prefactor_per_second_at_250_C": 12.5}, "other_reactions": [{"equation": "HfCl₄ → HfCl₃* + Cl*", "r²SCAN+rVV10": {"reaction_energy_eV": -2.65}, "notes_on_the_results": {"doubts": ["At 250 °C its product mostly falls back."]}}]}}, "inhibitor_on_the_clean_surfaces": {"Cu(111)": {"cell": "0.88 nm², 64 atoms before the gas, 4×4 k-points and 540 eV", "whole_molecule": {"held_by": "1 bond between its O and the face's Cu", "shortest_distances_Å": {"its O to the face's Cu": 2.19}, "bader_charge_of_the_bound_molecule_e": 0.0, "binding_energy_eV": {"r²SCAN+rVV10": -0.65, "rev-vdW-DF2": -0.46, "optB88-vdW": -0.53, "spread": "0.19 eV (29%)"}, "vibrations": "calculated", "desorption": {"log10_prefactor_per_second_at_250_C": 15.9, "log10_rate_constant_per_second": {"r²SCAN+rVV10": [9.3, 10.6, 11.4], "rev-vdW-DF2": [11.5, 12.3, 12.9], "optB88-vdW": [10.6, 11.7, 12.3], "spread": [2.2, 1.7, 1.5]}}}, "fastest_reaction_by_r²SCAN+rVV10_at_250_C": {"equation": "EtOH → OEt* + H*, by O–H scission", "doubts": ["Some of these results are doubtful; see the notes after them."], "sort": "scission of its O–H bond", "lengths_at_its_top_Å": {"O–H, parting": 1.39}, "bader_charge_of_the_gas's_atoms_at_its_end_e": -0.89, "reaction_energy_eV": {"r²SCAN+rVV10": -0.92, "rev-vdW-DF2": -0.46, "optB88-vdW": -0.5, "spread": "0.46 eV (50%)"}, "vibrations": "calculated", "log10_prefactor_per_second_at_250_C": 12.9, "notes_on_the_results": {"doubts": ["By r²SCAN+rVV10 at 250 °C its H could return within a second, so its rate holds only if that H is carried off.", "Its reaction energy is that of a lower form of the product, to which no way was calculated."]}}, "other_reactions": [{"equation": "EtOH → C₂H₅O* + H*, by C–H scission", "doubts": ["Some of these results are doubtful; see the notes after them."], "r²SCAN+rVV10": {"reaction_energy_eV": 0.14}, "notes_on_the_results": {"doubts": ["Its reaction energy is that of a lower form of the product, to which no way was calculated."]}}]}, "HfO₂": {"cell": "1.19 nm², 105 atoms before the gas, 1×1 k-points and 540 eV", "whole_molecule": {"held_by": "1 bond between its O and the face's Hf and 1 hydrogen bond between its H and the face's O", "shortest_distances_Å": {"its O to the face's Hf": 2.28, "its H to the face's O": 1.73}, "its_most_stretched_bond": "O–H, by 4%", "bader_charge_of_the_bound_molecule_e": 0.01, "binding_energy_eV": {"r²SCAN+rVV10": -1.2, "rev-vdW-DF2": -1.04, "optB88-vdW": -1.2, "HSE06-D3(BJ)": -1.16, "ωB97M-V": -1.21, "spread": "0.17 eV (14%)"}, "vibrations": "calculated", "desorption": {"log10_prefactor_per_second_at_250_C": 17.5, "log10_rate_constant_per_second": {"r²SCAN+rVV10": [4.4, 7.0, 8.6], "rev-vdW-DF2": [6.4, 8.5, 10.0], "optB88-vdW": [4.5, 7.0, 8.7], "HSE06-D3(BJ)": [4.9, 7.3, 9.0], "ωB97M-V": [4.4, 6.9, 8.6], "spread": [2.0, 1.6, 1.4]}}}, "fastest_reaction_by_r²SCAN+rVV10_at_250_C": {"equation": "OH* + EtOH → OEt* + H₂O", "sort": "condensation of its O–H with the face's O–H group", "lengths_at_its_top_Å": {"O–H, parting": 1.18, "H–O, forming": 1.24, "Hf–O, forming": 2.22}, "reaction_energy_with_the_by_product_in_the_gas_eV": {"r²SCAN+rVV10": -0.07, "rev-vdW-DF2": -0.04, "optB88-vdW": -0.09, "HSE06-D3(BJ)": -0.12, "ωB97M-V": -0.05, "spread": "0.08 eV"}, "desorption_barrier_of_the_by_product_eV": {"r²SCAN+rVV10": 0.97, "rev-vdW-DF2": 0.82, "optB88-vdW": 0.91, "HSE06-D3(BJ)": 0.85, "ωB97M-V": 0.98, "spread": "0.16 eV (16%)"}, "vibrations": "calculated", "log10_prefactor_per_second_at_250_C": 13.0}, "other_reactions": [{"equation": "EtOH → OEt* + H*, by O–H scission", "r²SCAN+rVV10": {"reaction_energy_eV": -1.04}, "notes_on_the_results": {"doubts": ["At 250 °C its product mostly falls back."]}}]}}, "inhibitor_layers": {"Cu(111)": {"form": "a layer of C₂H₅O from EtOH, held by O–Cu bonds (EtOH → C₂H₅O* + ½ H₂)", "molecules_in_the_cell": 7, "height_Å": 4.3, "bonds_to_the_face": {"O–Cu": {"for_each_molecule": 3.0, "mean_Å": 2.03}}, "share_of_the_face_hidden_from_above": 0.85, "widest_opening_from_above_Å": 1.5, "widest_opening_with_one_missing_Å": 2.9, "energy_of_adding_the_first_eV": {"r²SCAN+rVV10": -0.61, "rev-vdW-DF2": -0.32, "optB88-vdW": -0.41, "spread": "0.29 eV (48%)"}, "loss_by_heat": {"equation": "C₂H₅O* → C₂H₄O + H*", "reaction_energy_with_the_by_product_in_the_gas_eV": {"r²SCAN+rVV10": 1.18, "rev-vdW-DF2": 0.93, "optB88-vdW": 1.08, "spread": "0.25 eV (21%)"}, "vibrations": "calculated", "log10_rate_per_molecule_per_second": {"r²SCAN+rVV10": [2.8, 4.9, 6.3], "rev-vdW-DF2": [3.7, 5.6, 6.9], "optB88-vdW": [3.3, 6.6]}}, "loss_by_H₂O": {"equation": "C₂H₅O* + H₂O → EtOH + OH*", "doubts": ["Some of these results are doubtful; see the notes after them."], "reaction_energy_with_the_by_product_in_the_gas_eV": {"r²SCAN+rVV10": 0.48, "rev-vdW-DF2": 0.4, "optB88-vdW": 0.47, "spread": "0.08 eV (17%)"}, "vibrations": "calculated", "log10_rate_per_molecule_per_second": {"r²SCAN+rVV10": [1.3, 2.4, 2.9], "rev-vdW-DF2": [2.3, 3.0, 3.1], "optB88-vdW": [1.5, 2.5, 3.1], "spread": [1.0, 0.6, 0.2]}, "notes_on_the_results": {"doubts": ["This is of H₂O's binding. The face has rearranged under the bound molecule, in that 2 of its Cu–O bonds parted. The binding includes that, and no barrier to it was searched for."]}}}, "HfO₂": {"form": "a layer of C₂H₅O from EtOH, held by O–Hf bonds, in place of some of the face's OH (EtOH + OH* → C₂H₅O* + H₂O)", "molecules_in_the_cell": 7, "molecules_per_nm2": 5.9, "height_Å": 2.4, "bonds_to_the_face": {"O–Hf": {"for_each_molecule": 1.7, "mean_Å": 2.14}}, "share_of_the_face_hidden_from_above": 0.85, "widest_opening_from_above_Å": 3.0, "widest_opening_with_one_missing_Å": 3.3, "face's_protons_left_in_the_cell": {"O–H": 1}, "energy_of_adding_the_first_eV": {"r²SCAN+rVV10": -0.16, "rev-vdW-DF2": -0.15, "optB88-vdW": -0.19, "HSE06-D3(BJ)": -0.18, "ωB97M-V": -0.16, "spread": "0.04 eV (25%)"}, "loss_by_heat": {"equation": "C₂H₅O* + H* → EtOH", "reaction_energy_with_the_by_product_in_the_gas_eV": {"r²SCAN+rVV10": 1.13, "rev-vdW-DF2": 0.88, "optB88-vdW": 1.02, "HSE06-D3(BJ)": 1.08, "ωB97M-V": 1.12, "spread": "0.25 eV (22%)"}, "vibrations": "calculated", "log10_rate_per_molecule_per_second": {"r²SCAN+rVV10": [5.6, 8.0, 9.4], "rev-vdW-DF2": [8.4, 9.7, 10.4], "optB88-vdW": [6.9, 8.9, 10.0], "HSE06-D3(BJ)": [6.2, 8.4, 9.5], "ωB97M-V": [5.7, 7.9, 9.1], "spread": [2.8, 1.8, 1.3]}, "notes_on_the_results": {"doubts": ["The step C₂H₅O* + H* → EtOH uses up a cell's 1 remaining acidic H, so by itself it can take at most 1 of its 7 molecules, and only thins the layer."]}}, "loss_by_H₂O": {"equation": "C₂H₅O* + H₂O → EtOH + OH*", "reaction_energy_with_the_by_product_in_the_gas_eV": {"r²SCAN+rVV10": 0.16, "rev-vdW-DF2": 0.16, "optB88-vdW": 0.26, "HSE06-D3(BJ)": 0.21, "ωB97M-V": 0.21, "spread": "0.10 eV (62%)"}, "vibrations": "calculated", "log10_rate_per_molecule_per_second": {"r²SCAN+rVV10": [3.8, 5.2, 5.0], "rev-vdW-DF2": [4.8, 4.5, 4.1], "optB88-vdW": [3.3, 4.5, 4.5], "HSE06-D3(BJ)": [4.3, 4.2, 3.9], "ωB97M-V": [3.2, 4.5]}}}}, "precursor_on_a_full_layer": {"Cu(111)": {"note": "These take the layer as given, though r²SCAN+rVV10 doesn't show it to stay at 150 or 250 or 350 °C.", "cell": "1.48 nm², with 164 atoms in the slab and its layer, 2×2 k-points and a cutoff of 540 eV", "whole_molecule": {"held_by": "no bond or hydrogen bond, going by distances", "shortest_distances_Å": {"its Hf to an inhibitor's H": 3.22}, "height_of_its_Hf_above_the_undisturbed_layer's_highest_heavy_atom_Å": 3.3, "bader_charge_of_the_bound_molecule_e": 0.0, "binding_energy_eV": {"r²SCAN+rVV10": -0.37, "rev-vdW-DF2": -0.31, "optB88-vdW": -0.48, "spread": "0.17 eV (46%)"}, "vibrations": "estimated", "desorption": {"log10_rate_constant_per_second": {"r²SCAN+rVV10": ["at once", "at once", "at once"], "rev-vdW-DF2": ["at once", "at once", "at once"], "optB88-vdW": [12.1, 12.9, "at once"]}}}}, "HfO₂": {"note": "These take the layer as given, though r²SCAN+rVV10 doesn't show it to stay at 150 or 250 or 350 °C.", "cell": "1.19 nm², with 147 atoms in the slab and its layer, 1×1 k-points and a cutoff of 540 eV", "not_searched": ["The products of scission of its Hf–Cl bond didn't keep their bonds as DFT relaxed them."], "whole_molecule": {"held_by": "no bond or hydrogen bond, going by distances", "shortest_distances_Å": {"its Hf to an inhibitor's H": 2.85}, "height_of_its_Hf_above_the_undisturbed_layer's_highest_heavy_atom_Å": -0.2, "bader_charge_of_the_bound_molecule_e": 0.01, "binding_energy_eV": {"r²SCAN+rVV10": -0.55, "rev-vdW-DF2": -0.48, "optB88-vdW": -0.73, "HSE06-D3(BJ)": -0.75, "ωB97M-V": -0.64, "spread": "0.27 eV (49%)"}, "vibrations": "estimated", "desorption": {"log10_prefactor_per_second_at_250_C": 16.5, "log10_rate_constant_per_second": {"r²SCAN+rVV10": [11.3, 12.3, 12.9], "rev-vdW-DF2": [12.1, 12.9, "at once"], "optB88-vdW": [9.1, 10.5, 11.5], "HSE06-D3(BJ)": [8.9, 10.4, 11.3], "ωB97M-V": [10.2, 11.4, 12.2], "spread": [3.2, 2.5, null]}}}, "other_reactions": [{"equation": "O–H* + HfCl₄ → O–HfCl₃* + HCl", "doubts": ["Some of these results are doubtful; see the notes after them."], "r²SCAN+rVV10": {"reaction_energy_with_the_by_product_in_the_gas_eV": 0.03}, "notes_on_the_results": {"doubts": ["Other bonds changed too, or an inhibitor was pushed up, and the energies include that."]}}]}}, "precursor_on_a_layer_with_one_molecule_missing": {"Cu(111)": {"note": "These take the layer as given, though r²SCAN+rVV10 doesn't show it to stay at 150 or 250 or 350 °C.", "cell": "1.48 nm², with 156 atoms in the slab and its layer, 2×2 k-points and a cutoff of 540 eV", "doubts": ["Some of these results are doubtful; see the notes after them."], "not_searched": ["No further reaction was searched, since in the learned potential the precursor reacts freely with the face itself."], "whole_molecule": {"held_by": "bonding of its Hf to an inhibitor's O, bonding of its Hf to the face's Cu and bonding of its Cl to the face's Cu", "shortest_distances_Å": {"its Cl to the face's Cu": 2.37, "its Hf to the face's Cu": 2.85, "its Hf to an inhibitor's O": 1.89}, "height_of_its_Hf_above_the_undisturbed_layer's_highest_heavy_atom_Å": -0.5, "bader_charge_of_the_bound_molecule_e": -0.17, "binding_energy_eV": {"r²SCAN+rVV10": -2.54, "rev-vdW-DF2": -2.11, "optB88-vdW": -2.31, "spread": "0.43 eV (17%)"}, "vibrations": "estimated"}, "fastest_reaction_by_r²SCAN+rVV10_at_250_C": {"doubts": ["Some of these results are doubtful; see the notes after them."], "sort": "scission of its Hf–Cl bond", "lengths_at_its_top_Å": {"Hf–Cl, parting": 3.41}, "reaction_energy_eV": {"r²SCAN+rVV10": -2.28, "rev-vdW-DF2": -1.78, "optB88-vdW": -1.95, "spread": "0.50 eV (22%)"}, "vibrations": "from the clean face and estimated", "log10_prefactor_per_second_at_250_C": 13.1, "notes_on_the_results": {"doubts": ["By r²SCAN+rVV10 at 250 °C its product mostly falls back, so its rate rests on the assumed further step, and would be higher if that is quicker, as when its parts move apart on the metal or one of them desorbs.", "The search moved inhibitors by up to 1.6 Å across the face, and the energies include that. No barrier to those moves was calculated, so the layer may block more than this shows."]}}, "notes_on_the_results": {"doubts": ["The search moved inhibitors by up to 1.5 Å across the face, and the energies include that. No barrier to those moves was calculated, so the layer may block more than this shows.", "Other bonds changed too, or an inhibitor was pushed up, and the energies include that."]}}}, "comparison": {"about": "These are calculated steps on ideal slabs, and no forecast of whether or where a film grows, even where the methods agree. A rule that we built on such steps called 22 of 50 published cases of selective deposition rightly (44%), where always saying “no selectivity” gets 25. What follows comes from the same states as the rates above. The precursor's uptake is how often an empty site gains it for at least a second. Where the bound molecule stays that long, every collision is assumed to count, less any that a calculated saddle before that state turns back. Otherwise it's the collisions times the chance of its likeliest reaction that leaves its central atom there. It has a range where a product can fall back or carry that atom off, or where the whole molecule, if it ignored its neighbours, would fill most sites but leaves within a second, as the further step that uses that state up takes a second or no time. Where r²SCAN+rVV10 has a by-product leave within that second, its calculated exit is the further step, and gives no range. By our own criterion the inhibitor stays where a lone molecule takes the layer's form within 100 s at 100 Pa, and then can't return to the gas within a second. A form that loses an H to a metal, or an acidic one to a bare metallic nitride's N or a metal's adsorbed O (whose hop to the metal is assumed), stays instead unless it's over 0.2 eV uphill in free energy, with that H adsorbed or gone as H₂ at 0.1 Pa, and always where we lack the H's energy. The layer is then taken to be complete, unless heat removes one of its molecules, or takes one over the top of a scission on a metal (other than a β hydrogen's), within a second, which may only thin it, and the precursor then has no rate. Nor has it where a form that wouldn't last crosses such a top, or loses one of two fragments other than H, sooner than it returns to the gas. Otherwise, where no form stays the surface is taken to be clean, though a few molecules may still break there, and where only another form does, whose layer wasn't calculated, the precursor has no rate. A layer is full by our own cut-off on what a further molecule gains, and a missing molecule's site is as it was before the inhibitor came. Further bonds, cross-links and reactions of a molecule's leftover ligands are left out, and only a few sorts of loss were searched. A form that has given off a by-product is assumed not to return, though on a hydroxylated oxide it might, by taking a neighbouring OH's proton.", "the_inhibitor's_fate": {"Cu(111)": {"r²SCAN+rVV10": ["reacts too slowly to stay", "thins or decomposes", "thins or decomposes"], "rev-vdW-DF2": ["reacts too slowly to stay", "doesn't stay", "doesn't stay"], "optB88-vdW": ["reacts too slowly to stay", "reacts too slowly to stay", "doesn't stay"]}, "HfO₂": {"r²SCAN+rVV10": ["is thinned by heat", "is thinned by heat", "is thinned by heat"], "rev-vdW-DF2": ["is thinned by heat", "is thinned by heat", "is thinned by heat"], "optB88-vdW": ["is thinned by heat", "is thinned by heat", "is thinned by heat"], "HSE06-D3(BJ)": ["is thinned by heat", "is thinned by heat", "is thinned by heat"], "ωB97M-V": ["is thinned by heat", "is thinned by heat", "is thinned by heat"]}}, "log10_of_the_precursor's_uptake_on_Cu(111)_over_that_on_HfO₂": {"without the inhibitor": {"r²SCAN+rVV10": ["-3.0 to 0.0", "-5.5 to 0.0", "-7.2 to 0.0"], "rev-vdW-DF2": ["-8.8 to 0.0", "-10.2 to 0.0", "-11.1 to -0.1"], "optB88-vdW": ["-8.1 to 0.0", "-9.6 to 0.0", "-10.6 to 0.0"], "spread": [5.8, 3.9]}}, "at_250_C": {"the inhibitor": "By r²SCAN+rVV10, on Cu(111) the inhibitor thins or decomposes, and on HfO₂ it is thinned by heat. On Cu(111) the layer's form lasts only if the H that it loses is carried off. On Cu(111) heat removes a better-held molecule of the layer in about 10^-5 s (C₂H₅O* → C₂H₄O + H*, +1.2 eV). What that leaves can differ from the calculated gap. On Cu(111) H₂O removes a better-held molecule of the layer in about 10^-2 s (C₂H₅O* + H₂O → EtOH + OH*, +0.5 eV). What that leaves can differ from the calculated gap. On HfO₂ heat removes a better-held molecule of the layer in about 10^-8 s (C₂H₅O* + H* → EtOH, +1.1 eV), but that uses up the acidic H, and so only thins it. What that leaves can differ from the calculated gap. On HfO₂ H₂O removes a better-held molecule of the layer in about 10^-5 s (C₂H₅O* + H₂O → EtOH + OH*, +0.2 eV). What that leaves can differ from the calculated gap. By rev-vdW-DF2, on Cu(111) it doesn't stay. By optB88-vdW, on Cu(111) it reacts too slowly to stay.", "without the inhibitor": "By r²SCAN+rVV10, on Cu(111) the precursor is taken up by reacting (HfCl₄ → HfCl₃* + Cl*), at about 10^-1 s⁻¹, or at about 10^4 s⁻¹ if that product, which can fall back, is used up at once. On HfO₂ the precursor binds by 2.8 eV and stays, and is assumed to be taken up at every collision, which is an upper limit, as any barrier on its way in is left out. Its calculated uptake is left undecided between the two by all 3 methods."}}, "run_times": {"about": "Measured hours of all the calculations that this pair draws on, most of which other records share. A card is a GPU.", "programs": ["dft", "dft", "PET-MAD-S 1.6.0", "dft-python", "simple-dftd3 1.7"], "r²SCAN+rVV10": {"core_hours": 1087.29}, "rev-vdW-DF2": {"core_hours": 199.43}, "optB88-vdW": {"core_hours": 189.24}, "HSE06-D3(BJ)": {"core_hours": 59.53, "card_hours": 0.27}, "ωB97M-V": {"core_hours": 161.14, "card_hours": 0.56}, "searches, and other runs": {"core_hours": 1010.18, "card_hours": 0.32}}}